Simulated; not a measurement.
{"formula": "Mn2Co4Zn2C", "space_group": "I4/mmm", "property": "plasma frequency and Fermi velocity", "method": {"name": "r²SCAN", "program": "The DFT code and BoltzTraP2 26.3.1", "known_error": "In our tests on 28 metals, its plasma frequencies missed the measured ones by 13% in the median and were mostly too high, most of all in the magnets Fe and FeSn, at 1.7 and 2.6 times the measured."}, "notes": ["BoltzTraP2 interpolated the bands from 183 irreducible k-points. The sums over the Fermi surface are at 300 K, without spin–orbit coupling. The plasma frequency is Drude's, unscreened. All electrons are taken to have one mean free path λ, which isn't calculated. Correlations that make electrons heavier are left out.", "These are the figures of the magnetic order that is given, and can change much with that order.", "The remaining notes are on the crystal's structure and ground state.", "r²SCAN puts the magnetic metals Cr, Fe and Co too low in energy beside many of their compounds, so one that has been made can seem unstable, most of all where that element is among its competing phases.", "r²SCAN can give a metal moments that are too large, or that the real one lacks, and can choose the wrong order."], "values": {"plasma_frequency_eV": 3.52, "rms_fermi_velocity_1e5_m_per_s": 3.26, "resistivity_times_mean_free_path_1e-16_ohm_m2": 15.1, "lowest_plasma_frequency_eV": 3.13, "highest_plasma_frequency_eV": 3.69, "resistivity_times_mean_free_path_along_best_axis_1e-16_ohm_m2": 14.2, "resistivity_times_mean_free_path_along_worst_axis_1e-16_ohm_m2": 17.4, "spin_polarisation_of_current_percent": 45}, "structure": {"cell": {"a": 5.382, "c": 6.953}, "sites": [["Mn", "4e", 0, 0, 0.2772], ["Co", "8h", 0.2511, 0.2511, 0], ["Zn", "4d", 0, 0.5, 0.25], ["C", "2a", 0, 0, 0]], "relaxed_in": "r²SCAN", "starting_structure": "a calculated one from the Alexandria database"}, "ground_state": {"method": "r²SCAN", "program": "dft", "energy_above_hull_meV_per_atom": 100, "magnetic_order": "ferromagnetic"}, "notes_on_the_results": {"notes": ["The plasma frequency is 3.69 eV in the ab plane and 3.13 along c, with a root mean square of 3.52.", "The resistivity times λ is 14.2 × 10⁻¹⁶ Ω m² in the ab plane and 17.4 along c, with a harmonic mean of 15.1.", "The mean plasma frequency is 2.99 eV for the majority spin and 1.85 eV for the minority spin, which add in squares. In these sums the two spins have 0.15 and 0.35 states per eV and atom, with root-mean-square velocities of 5.05 and 2.05 × 10⁵ m/s. With one relaxation time, the current's spin polarisation is 45%, in favour of the majority spin."]}, "run_times": {"this_property": ["r²SCAN single point with band energies, 3 runs (9 atoms, 10×10×10 k-mesh, spin-polarised): from 15 s (bands at 75 k-points) to 26 s (bands at 320 k-points) on 16 vCPUs (AMD EPYC), summing to 59 s.", "BoltzTraP2, band interpolation and Boltzmann transport, 2 runs (9 atoms): 15 s (10 bands, 75 irreducible k-points) and 16 s (11 bands, 183 irreducible k-points) on 4 vCPUs (AMD EPYC).", "Together these used 18 vCPU-minutes."]}}